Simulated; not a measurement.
{"formula": "Cs3BaMg2Br9", "space_group": "P-3m1", "property": "spin–orbit splittings at the band edges", "method": {"name": "r²SCAN with spin–orbit coupling", "program": "dft", "known_error": "In our tests on 11 semiconductors with no atom heavier than tellurium, r²SCAN's split-off energies were typically 5% under the measured ones (in Carrier and Wei, arXiv:cond-mat/0403409), while its gaps are usually too narrow, and its spin splittings have had only one test against measurement (Sakano et al., arXiv:1205.3005)."}, "notes": ["The bands, and so the gap, were made self-consistent with spin–orbit coupling, with no atom moved.", "The crystal has an inversion, which with time reversal keeps every level twofold, so no band's spins are split.", "The remaining notes are on the crystal's structure and ground state.", "The gap of a halide in r²SCAN+rVV10 is typically 25 to 35% too narrow, by our tests."], "structure": {"cell": {"a": 7.848, "c": 9.94}, "sites": [["Cs", "1a", 0, 0, 0], ["Cs", "2d", "1/3", "2/3", 0.3115], ["Ba", "1b", 0, 0, 0.5], ["Mg", "2d", "1/3", "2/3", 0.8496], ["Br", "3e", 0.5, 0, 0], ["Br", "6i", 0.1771, 0.8229, 0.6939]], "relaxed_in": "r²SCAN+rVV10", "starting_structure": "a calculated one from the Alexandria database"}, "values": {"r²SCAN_gap_without_the_coupling_eV": 4.5, "r²SCAN_gap_with_the_coupling_eV": 4.39, "valence_top_at": "A", "conduction_bottom_at": "Γ", "valence_spin_splitting_meV": 0, "valence_spin_splitting_coefficient_α_eV_Å": 0, "conduction_spin_splitting_meV": 0, "conduction_spin_splitting_coefficient_α_eV_Å": 0}, "ground_state": {"method": "r²SCAN+rVV10", "program": "dft", "energy_above_hull_meV_per_atom": 58, "magnetic_order": "none"}, "notes_on_the_results": {"notes": ["Without the coupling, the valence edge at A has three levels within 3.0 meV. With it, the second pair of levels there lies 11 meV lower than the first, and the third 265 meV lower. The closest fit to one threefold level has a split-off energy of 260 meV. That doesn't count as a value, since without the coupling another level lies 307 meV lower, and the coupling here may be strong enough to mingle the two.", "Without the coupling, the conduction edge isn't a threefold level that lies clear of the other bands, so it gets no split-off energy."]}, "run_times": {"this_property": ["r²SCAN single point, 2 runs (15 atoms): 8 s (18 k-points) and 22 s (100 k-points) on 4 vCPUs (Intel Xeon).", "r²SCAN single point with band energies (15 atoms, 18 k-points, bands at 44 k-points): 7 s on 16 vCPUs (Intel Xeon).", "r²SCAN single point with band energies (15 atoms, 18 k-points, bands at 24 k-points): 30 s on 4 vCPUs (Intel Xeon).", "r²SCAN+SOC single point with band energies (15 atoms, 18 k-points, with a search for the band edges over many further k-points): 16 s on 16 vCPUs (Intel Xeon).", "Together these used 10 vCPU-minutes."]}}